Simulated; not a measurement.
{"formula": "BaTaV2O8", "space_group": "P1", "property": "Bader charges", "method": {"name": "r²SCAN+U (U = 1 eV on V), with Bader's analysis of the density", "program": "our DFT code", "known_error": "In our tests on over 100 crystals, our DFT code's and VASP's mean charges of an element differed by 0.01 e in the median, and by about 0.3 e at most, in perchlorates, where our DFT code's match a calculation with all the electrons."}, "notes": ["Sites are numbered by element in the order of the structure's list, and are given only where an element's atoms differ by 0.05 e or more.", "A Bader charge is not an oxidation state: in a salt it's usually smaller, and in an alloy it also counts how the atoms share the space.", "Our own script averages the atoms' charges, and gives any maximum of the density on a bond between two like atoms of a non-metal or metalloid to those atoms.", "The values leave out spin–orbit coupling.", "The remaining notes are on the crystal's structure and ground state.", "r²SCAN+U can choose the wrong magnetic order, or give one to a crystal that really has none.", "A U can give moments to a compound with one d electron that really has none, as it does the metal SrVO₃, and VO₂, whose ions really pair.", "With a U, an order of the d orbitals can distort a crystal far more than it really does."], "caution": "The crystal's structure or ground state is in some doubt; see the notes after the results.", "structure": {"cell": {"a": 5.544, "b": 5.61, "c": 7.212, "alpha": 89.59, "beta": 89.69, "gamma": 60.72}, "sites": [["Ba", "1a", 0, 0, 0], ["Ta", "1a", 0.9936, 0.9808, 0.4941], ["V", "1a", 0.3281, 0.3193, 0.2486], ["V", "1a", 0.6627, 0.6399, 0.7483], ["O", "1a", 0.1577, 0.1375, 0.3424], ["O", "1a", 0.1598, 0.6586, 0.3387], ["O", "1a", 0.3214, 0.8174, 0.6763], ["O", "1a", 0.3298, 0.278, 0.0215], ["O", "1a", 0.6605, 0.6214, 0.9756], ["O", "1a", 0.6774, 0.123, 0.3401], ["O", "1a", 0.8305, 0.303, 0.6701], ["O", "1a", 0.8384, 0.8119, 0.6832]], "relaxed_in": "r²SCAN+U (U = 1 eV on V)", "starting_structure": "a calculated one from the Alexandria database"}, "values": {"mean_charges_e": {"Ba": 1.68, "Ta": 3.04, "V": 2.22, "O": -1.15}, "charges_of_unlike_sites_e": {"V1": 2.14, "V2": 2.3, "O1": -1.2, "O2": -1.21, "O3": -1.17, "O4": -1.05, "O5": -0.98, "O6": -1.21, "O7": -1.18, "O8": -1.17}, "mean_basin_volumes_Å3": {"Ba": 25.0, "Ta": 9.2, "V": 8.2, "O": 17.3}}, "ground_state": {"method": "r²SCAN+U", "program": "our DFT code", "energy_above_hull_meV_per_atom": 70, "magnetic_order": "antiferromagnetic", "kind_of_order_is_decided_in_this_method": false}, "notes_on_the_results": {"notes": ["The basins leave out 3% of the cell, where the density is under 0.001 electrons per bohr³.", "The remaining notes are on the crystal's structure and ground state.", "The crystal's relaxation began in space group P-3m1 with 12 atoms in the primitive cell, and didn't keep that symmetry.", "Against the structure on which the magnetic orders were first compared, the lowest one's relaxation strains the crystal by up to 1.3% and shifts atoms by up to 0.20 Å."]}, "run_times": {"this_property": ["Our DFT code, r²SCAN+U single point with Bader charges (24 atoms, 240 k-points, spin-polarised): 4.6 min on 16 vCPUs (AMD EPYC)."]}}